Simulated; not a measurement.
{"reaction": "[TaO(OH)₃(H₂O)₂] + C₅H₉NO₂ ⇌ [Ta(C₅H₉NO₂)(OH)₅] + H₂O", "what": "Exchange of hydroxide, oxide or water for C₅H₉NO₂, to give Ta(V) with 1 × L-prolinate, at a net charge of 0", "ligand": {"name": "L-prolinate", "as_a_neutral_molecule": "C₅H₉NO₂", "SMILES_without_its_movable_protons,_and_with_its_donors_numbered": "[O-:2]C(=[O:3])[C@@H]1CCC[NH:1]1"}, "about": "An equilibrium in water at 25 °C and infinite dilution, of the sort that decides what wet etches, cleans and polishes dissolve and keep in solution. A complex here has one central atom, and is given in its lowest form found, with whatever number of bound waters that has. Ions and ligands are crossed to fill series, so many of these species would really precipitate, polymerise or react further, or form too slowly to be seen, and none of that is considered.", "series": ["Exchange of hydroxide, oxide or water for C₅H₉NO₂, to give M(V) with 1 × L-prolinate, at a net charge of 0", "Exchange of hydroxide, oxide or water for L, with a charge of 0, to give Ta(V) with 1 × L, at a net charge of 0", "Exchange of hydroxide, oxide or water for C₅H₉NO₂, to give Ta(V) with n × L-prolinate, at a net charge of 0", "Exchange of hydroxide, oxide or water for C₅H₉NO₂, to give Ta(V) with 1 × L-prolinate, at a net charge of q"], "method": {"solvent": "There are two models of the water, both inside a continuum. The fuller one gives each solute 12 explicit outer waters, beyond any that are bound to its centre. The other has no outer waters. The continuum has no hydrogen bonds, and hydrates small or highly charged ions too weakly, so without outer waters a reaction that neutralises charge is often too favourable by many powers of ten.", "structures": "The learned potential OrbMol-v2, with a cheap continuum and corrections from DFT, searched the number of bound waters, the donors, the protons' places, the shape and the conformation. The lowest forms were then relaxed in B3LYP-D4 by PySCF, in C-PCM water with SMD's radii, with def2-SVP on H to F, def2-TZVP on heavier atoms (less the main groups' f functions), and diffuse functions on N, chalcogens and halogens. They were ranked by their free energy in ωB97M-V, the main method, less 8 kJ/mol for each bound water, which is our estimate of its gain from outer waters. The lowest was given outer waters, as were any close second and any likely form with one or two more bound waters, which may last only among outer ones. The lowest of those was then taken, by that method and the potential's vibrations, or by DFT's own where those were in doubt. It's used in every method. The model with no outer waters uses the form from which that cluster was begun, which needn't be its own lowest. Except under its clusters, a species is described below as it is with no outer waters.", "outer_waters": "The learned potential searched about 250 arrangements of the outer waters on that form, and B3LYP-D4 relaxed the whole of the likeliest cluster in which the solute keeps its protons and ligands. Its vibrations are from one-sided differences of DFT's forces, less the potential's estimate of their anharmonic error. A solute X has the chemical potential of X(H₂O)₁₂, less that of (H₂O)₁₂ at a twelfth of the liquid's concentration. One minimum so stands for the liquid's many arrangements. Bound waters may come off as it relaxes, which leaves more than 12 outer ones, and those further ones are subtracted at water's own chemical potential. The solute's conformation isn't searched again among the waters, so it may keep an inner hydrogen bond that they would really open. A free ligand, or an ion with only water's ligands, usually has the mean of two or three independent searches. Any CCSD(T) value with outer waters is ωB97M-V's, plus what CCSD(T) changes in the reaction without them, in which each proton is for this counted as H₃O⁺ less H₂O. There is none if a species has another form among the waters.", "free_energies": "All methods share the terms for nuclear motion: a rigid rotor with B3LYP-D4's unscaled harmonic vibrations, from differences of its forces, with Grimme's free-rotor entropy for modes under about 100 cm⁻¹. Small imaginary wavenumbers, which waters' nearly free turns often give, count as real. The terms include the spin's multiplicity and the symmetry number, which for a complex and its clusters is that of its donors on the nearest ideal polyhedron, halved if it's chiral and its ligand isn't. A linear complex has the whole molecule's, if that is larger. Other forms, conformers and orbital degeneracy aren't counted. Solutes are at 1 mol/L, and water is the pure liquid.", "stand_ins": "So it searched again, with a closed-shell element standing in for the centre, for the outer waters of [TaO(OH)₃(H₂O)₂], and for the outer waters of [Ta(C₅H₉NO₂)(OH)₅]. DFT relaxed both results with the real element, and the second was taken if it was clearly lower or a new form.", "energies": "Final energies are single points by PySCF, in the def2-TZVPD basis with density fitting, in SMD's continuum of water at 25 °C, with SMD18's radii for Br and I and at least 2 Å for each metal. Elements past Kr have def2's scalar-relativistic core potentials, and there is no other relativity, no spin–orbit coupling and no counterpoise correction. The second continuum is C-PCM, with 1.2 times the van der Waals radii (1.32 Å for H, and at least 2.4 Å for metals) and no surface tensions. The values in a vacuum are on the same structures. There most ions with two or more negative charges don't bind their last electrons, which only the basis holds in.", "water": "With outer waters, a water molecule's chemical potential is the step from (H₂O)₁₂ to (H₂O)₁₃, by the means of about 16 searches of each. Without them, it's that of one molecule in the continuum, at 55.34 mol/L.", "properties": "Charges, spins and Wiberg's bond orders are of ωB97M-V's orbitals in SMD, in intrinsic atomic orbitals that are built on the free atoms' Hartree–Fock orbitals. The frontier levels are that calculation's too, where the lowest empty one is often a diffuse state, and the dipole is about the centre of mass.", "tests": "Of 464 species that were searched again with twice the starts, 13 came out over 14 kJ/mol lower with outer waters, which is 2.5 powers of ten in a constant, and 13 as much higher. The largest fall was 25 kJ/mol. Of 925 searches of outer waters on ions that had several, 1 ended over 25 kJ/mol above their middle one, or the lower of two. Such a stray is left out, but wouldn't be noticed in a complex with a ligand, which nearly always has only one. In 189 reactions with no outer waters, ωB97M-V/def2-QZVPPD was 2.9 kJ/mol from the main method on average (4.2% of their free energies' mean size). In 189 reactions with no outer waters, ωB97M-V by Psi4 was 0.9 kJ/mol from the main method on average (1.3% of their free energies' mean size).", "runs": "The runs below include those on rival forms, whose warnings needn't apply to the forms that are used."}, "results": [{"model": "with 12 outer waters", "equation": "[TaO(OH)₃(H₂O)₂] + C₅H₉NO₂ ⇌ [Ta(C₅H₉NO₂)(OH)₅] + H₂O", "known_error": "We found too few measured constants of this sort to check it. As a rough guide, this is the check of our binding constants. Against 553 binding constants that were measured, or follow from measured constants, ωB97M-V's values with 12 outer waters were 2.5 powers of ten off on average (50% of their mean size), with a mean error of +1.8.", "scatter": "Independent searches of one solute's outer waters scatter by about 6 kJ/mol, which here is a standard deviation of about 1.4 in the value.", "log₁₀ K of exchange": {"ωB97M-V": 0.2, "PBE0-D3(BJ)": -0.2, "r²SCAN-D4": -0.7}, "agreement": "The 3 methods differ in sign, and span 0.9. They share the structures and the model of the water, whose errors aren't in that spread."}, {"model": "with no outer waters", "equation": "[TaO(OH)₃(H₂O)₂] + C₅H₉NO₂ ⇌ [Ta(C₅H₉NO₂)(OH)₅] + H₂O", "known_error": "We found too few measured constants of this sort to check it. As a rough guide, this is the check of our binding constants. Against 553 binding constants that were measured, or follow from measured constants, ωB97M-V's values with no outer waters were 9.3 powers of ten off on average (185% of their mean size), with a mean error of +9.3.", "log₁₀ K of exchange": {"ωB97M-V": 3.4, "PBE0-D3(BJ)": 3.1, "r²SCAN-D4": 3.4, "LC-ωPBE-D3(BJ)": 3.8}, "agreement": "The 4 methods agree in sign, and span 0.7, or 21% of ωB97M-V's value. They share the structures and the model of the water, whose errors aren't in that spread.", "in_another_continuum": {"ωB97M-V in C-PCM": 7.1}}], "free_energy's_parts_kJ_per_mol": {"ωB97M-V energy in a vacuum": -166.8, "ωB97M-V SMD solvation": 125.0, "B3LYP-D4 nuclear motion, with spin and symmetry": 22.6, "total with no outer waters": -19.2, "ωB97M-V change to the model with outer waters": 17.8, "total with 12 outer waters": -1.4}, "species": [{"species": "[TaO(OH)₃(H₂O)₂]", "spin": "singlet", "coordination_number": 6, "shape": "distorted octahedral", "opposite_each_other": ["H₂O and O", "H₂O and OH", "OH and OH"], "bonds_to_the_centre": [{"donor": "O", "B3LYP-D4_lengths_Å": [1.771], "ωB97M-V_bond_orders": [1.7]}, {"donor": "OH", "B3LYP-D4_lengths_Å": [1.96, 1.98, 1.981], "ωB97M-V_bond_orders": [0.83, 0.78, 0.77]}, {"donor": "H₂O", "B3LYP-D4_lengths_Å": [2.268, 2.445], "ωB97M-V_bond_orders": [0.3, 0.19]}], "ωB97M-V_charges_e": {"Ta": 1.89, "OH, on average": -0.46, "H₂O, on average": 0.16, "O": -0.81}, "most_positive_proton": {"on": "O", "ωB97M-V_charge_e": 0.441, "B3LYP-D4_bond_length_Å": 0.971}, "ωB97M-V_levels_eV": {"highest filled": -10.552, "lowest empty": 0.612}, "ωB97M-V_dipole_D": 18.75, "ωB97M-V_SMD_solvation_energy_kJ_per_mol": -246.6, "B3LYP-D4_zero_point_energy_kJ_per_mol": 237.2, "symmetry_number": 1, "searched": {"relaxations by the learned potential": 264, "constitutions ranked by DFT": 14, "forms that DFT began to relax": 7}, "other_forms": [{"form": "[Ta(OH)₅(H₂O)]", "spin": "singlet", "shape": "octahedral", "donors": {"OH": 5, "H₂O": 1}, "free_energy_above_it_with_no_outer_waters_kJ_per_mol": {"ωB97M-V": -6.3, "PBE0-D3(BJ)": -4.6, "r²SCAN-D4": -7.1, "LC-ωPBE-D3(BJ)": -8.1}}, {"form": "[Ta(OH)₅]", "spin": "singlet", "shape": "trigonal bipyramidal", "donors": {"OH": 5}, "free_energy_above_it_with_no_outer_waters_kJ_per_mol": {"ωB97M-V": 4.1, "PBE0-D3(BJ)": -0.4, "r²SCAN-D4": 3.8, "LC-ωPBE-D3(BJ)": -0.5}}], "forms_compared_with_outer_waters": {"about": "Each is from its own search, and as DFT left it. Their free energies are by ωB97M-V and the learned potential's vibrations, and are unsure by about 10 kJ/mol. ", "forms": [{"form": "[TaO(OH)₃(H₂O)₂]", "spin": "singlet", "shape": "octahedral", "donors": {"OH": 3, "H₂O": 2, "O": 1}, "free_energy_kJ_per_mol": 0}, {"form": "[Ta(OH)₅(H₂O)]", "spin": "singlet", "shape": "octahedral", "donors": {"OH": 5, "H₂O": 1}, "free_energy_kJ_per_mol": 1}]}, "its_clusters_with_outer_waters": [{"hydrogen_bonds_given_to_the_outer_waters": 6, "hydrogen_bonds_taken_from_them": 4, "ωB97M-V_charge_on_them_e": 0.1, "B3LYP-D4_bonds_to_the_centre_Å": {"O": [1.796], "OH": [1.96, 1.962, 2.007], "H₂O": [2.196, 2.381]}, "ωB97M-V_chemical_potential_less_that_with_no_outer_waters_kJ_per_mol": -24.8}, {"hydrogen_bonds_given_to_the_outer_waters": 7, "hydrogen_bonds_taken_from_them": 6, "ωB97M-V_charge_on_them_e": 0.1, "B3LYP-D4_bonds_to_the_centre_Å": {"O": [1.787], "OH": [1.928, 1.988, 2.009], "H₂O": [2.242, 2.423]}, "ωB97M-V_chemical_potential_less_that_with_no_outer_waters_kJ_per_mol": -14.5}]}, {"species": "C₅H₉NO₂", "spin": "singlet", "the_ligands'_movable_protons_are_on": {"amine N": 1}, "most_positive_proton": {"on": "N", "ωB97M-V_charge_e": 0.379, "B3LYP-D4_bond_length_Å": 1.026}, "ωB97M-V_most_negative_donor's_charge_e": -0.75, "ωB97M-V_levels_eV": {"highest filled": -9.943, "lowest empty": 1.042}, "ωB97M-V_dipole_D": 14.95, "ωB97M-V_SMD_solvation_energy_kJ_per_mol": -148.9, "B3LYP-D4_zero_point_energy_kJ_per_mol": 382.3, "symmetry_number": 1, "searched": {"relaxations by the learned potential": 352, "constitutions ranked by DFT": 4, "forms that DFT began to relax": 12}, "its_clusters_with_outer_waters": [{"hydrogen_bonds_given_to_the_outer_waters": 1, "hydrogen_bonds_taken_from_them": 4, "ωB97M-V_charge_on_them_e": -0.17, "ωB97M-V_chemical_potential_less_that_with_no_outer_waters_kJ_per_mol": -0.9}, {"hydrogen_bonds_given_to_the_outer_waters": 1, "hydrogen_bonds_taken_from_them": 4, "ωB97M-V_charge_on_them_e": -0.16, "ωB97M-V_chemical_potential_less_that_with_no_outer_waters_kJ_per_mol": -3.7}, {"hydrogen_bonds_given_to_the_outer_waters": 1, "hydrogen_bonds_taken_from_them": 4, "ωB97M-V_charge_on_them_e": -0.17, "ωB97M-V_chemical_potential_less_that_with_no_outer_waters_kJ_per_mol": -1.1}]}, {"species": "[Ta(C₅H₉NO₂)(OH)₅]", "spin": "singlet", "coordination_number": 6, "shape": "octahedral", "opposite_each_other": ["OH and OH", "OH and OH", "OH and carboxyl O of C₅H₉NO₂"], "bonds_to_the_centre": [{"donor": "carboxyl O of C₅H₉NO₂", "B3LYP-D4_lengths_Å": [2.213], "ωB97M-V_bond_orders": [0.35]}, {"donor": "OH", "B3LYP-D4_lengths_Å": [1.951, 1.953, 1.968, 1.979, 2.006], "ωB97M-V_bond_orders": [0.86, 0.88, 0.83, 0.8, 0.73]}], "ωB97M-V_charges_e": {"Ta": 1.97, "C₅H₉NO₂": 0.31, "OH, on average": -0.46}, "the_ligands'_movable_protons_are_on": {"amine N": 1}, "most_positive_proton": {"on": "O", "ωB97M-V_charge_e": 0.41, "B3LYP-D4_bond_length_Å": 0.969}, "ωB97M-V_levels_eV": {"highest filled": -10.456, "lowest empty": 0.759}, "ωB97M-V_dipole_D": 22.89, "ωB97M-V_SMD_solvation_energy_kJ_per_mol": -239.7, "B3LYP-D4_zero_point_energy_kJ_per_mol": 556.1, "symmetry_number": 4, "searched": {"relaxations by the learned potential": 660, "constitutions ranked by DFT": 87, "forms that DFT began to relax": 21}, "other_forms": [{"form": "[Ta(C₅H₈NO₂)(OH)₄]", "spin": "singlet", "shape": "octahedral", "donors": {"carboxyl O of C₅H₈NO₂": 1, "amine N of C₅H₈NO₂": 1, "OH": 4}, "free_energy_above_it_with_no_outer_waters_kJ_per_mol": {"ωB97M-V": -18.1, "PBE0-D3(BJ)": -18.2, "r²SCAN-D4": -10.0, "LC-ωPBE-D3(BJ)": -22.3}}, {"form": "[TaO(C₅H₉NO₂)(OH)₃(H₂O)]", "spin": "singlet", "shape": "octahedral", "donors": {"carboxyl O of C₅H₉NO₂": 1, "OH": 3, "O": 1, "H₂O": 1}, "the_ligands'_movable_protons_are_on": {"amine N": 1}, "free_energy_above_it_with_no_outer_waters_kJ_per_mol": {"ωB97M-V": 0.6, "PBE0-D3(BJ)": -1.4, "r²SCAN-D4": 0.6, "LC-ωPBE-D3(BJ)": 2.2}}], "B3LYP-D4_harmonic_wavenumbers_cm⁻¹": "14 28 45 61 89 105 112 138 165 181 187 212 220 235 241 267 276 310 312 322 328 372 448 478 497 519 544 553 569 612 625 641 656 673 676 777 798 824 843 868 897 917 927 950 989 1032 1040 1096 1168 1191 1232 1253 1289 1311 1344 1352 1358 1391 1425 1447 1454 1464 1560 1648 3062 3078 3106 3135 3141 3148 3179 3326 3456 3490 3807 3826 3831 3834", "B3LYP-D4_atoms_Å": "Ta 0.000 0.000 0.000; O 2.884 -1.656 1.505; C 3.084 -0.893 0.549; O 2.190 -0.288 -0.136; C 4.535 -0.624 0.128; C 5.335 0.163 1.185; C 5.139 1.626 0.772; C 5.236 1.564 -0.748; N 4.546 0.265 -1.094; H 4.999 -1.585 -0.124; H 6.396 -0.117 1.118; H 4.983 -0.060 2.201; H 4.145 1.989 1.078; H 5.899 2.297 1.196; H 4.739 2.382 -1.283; H 6.277 1.479 -1.085; H 3.555 0.431 -1.343; O 0.377 1.427 1.319; O -0.210 -1.226 -1.526; O -1.935 0.179 0.174; O 0.402 1.376 -1.403; O 0.176 -1.390 1.359; H 4.989 -0.198 -1.897; H 0.502 2.361 1.103; H -0.123 -0.990 -2.460; H -2.306 0.739 0.872; H 0.906 2.172 -1.187; H 1.084 -1.673 1.615", "forms_compared_with_outer_waters": {"about": "Each is from its own search, and as DFT left it. Their free energies are by ωB97M-V and the learned potential's vibrations, and are unsure by about 10 kJ/mol. ", "forms": [{"form": "[Ta(C₅H₉NO₂)(OH)₅]", "spin": "singlet", "shape": "octahedral", "donors": {"carboxyl O of C₅H₉NO₂": 1, "OH": 5}, "the_ligands'_movable_protons_are_on": {"amine N": 1}, "free_energy_kJ_per_mol": 0}, {"form": "[Ta(C₅H₈NO₂)(OH)₄]", "spin": "singlet", "shape": "octahedral", "donors": {"carboxyl O of C₅H₈NO₂": 1, "amine N of C₅H₈NO₂": 1, "OH": 4}, "free_energy_kJ_per_mol": 3}]}, "its_clusters_with_outer_waters": [{"hydrogen_bonds_given_to_the_outer_waters": 6, "hydrogen_bonds_taken_from_them": 6, "ωB97M-V_charge_on_them_e": -0.05, "B3LYP-D4_bonds_to_the_centre_Å": {"carboxyl O of C₅H₉NO₂": [2.161], "OH": [1.919, 1.952, 1.978, 1.992, 2.061]}, "ωB97M-V_chemical_potential_less_that_with_no_outer_waters_kJ_per_mol": -12.8}], "the_first_cluster's_B3LYP-D4_atoms_Å": "Ta 0.000 0.000 0.000; O 2.315 -2.764 0.672; C 2.693 -1.761 0.045; O 1.926 -0.869 -0.452; C 4.194 -1.530 -0.147; C 4.922 -1.349 1.192; C 4.588 0.103 1.560; C 4.604 0.849 0.216; N 4.445 -0.227 -0.836; H 4.597 -2.350 -0.757; H 6.003 -1.479 1.031; H 4.592 -2.081 1.939; H 3.585 0.157 2.011; H 5.304 0.536 2.272; H 3.785 1.569 0.109; H 5.556 1.357 0.024; H 3.690 0.027 -1.510; O 0.778 0.834 1.617; O -0.543 -0.548 -1.837; O -1.769 0.666 0.332; O 0.838 1.626 -0.950; O -0.264 -1.703 0.917; H 5.321 -0.287 -1.403; H 1.163 1.738 1.615; H -1.216 0.004 -2.282; H -1.993 1.330 1.054; H 1.344 2.231 -0.378; H 0.495 -2.320 0.969; O 5.079 1.854 -3.741; H 4.186 1.593 -3.404; H 5.222 2.756 -3.417; O -1.296 1.544 4.577; H -1.006 2.234 5.193; H -0.515 0.950 4.476; O -0.941 3.462 -1.755; H -0.548 4.015 -2.447; H -0.255 2.767 -1.543; O 2.104 -2.642 3.571; H 2.209 -2.682 2.602; H 1.671 -1.778 3.739; O 6.658 -0.051 -2.565; H 6.194 0.694 -3.026; H 7.439 0.349 -2.154; O 0.917 -0.109 4.078; H 1.661 0.348 4.499; H 0.908 0.230 3.136; O 1.297 -1.314 -3.682; H 0.878 -1.286 -4.555; H 0.576 -1.087 -3.039; O 1.680 3.370 1.144; H 0.862 3.922 1.121; H 2.375 3.908 1.550; O -2.287 2.486 2.165; H -1.754 3.233 1.810; H -1.868 2.216 3.017; O -0.813 4.444 0.817; H -0.927 4.208 -0.138; H -1.052 5.380 0.892; O 2.684 0.921 -2.830; H 2.261 0.142 -3.261; H 2.004 1.244 -2.184; O -2.758 1.345 -2.220; H -2.645 1.080 -1.282; H -2.220 2.163 -2.261"}], "run_times": ["a search by a learned potential (OrbMol-v2, with a cheap continuum), with single points by B3LYP-D4 in C-PCM water in PySCF, 4 runs (3 to 17 atoms): 18 to 151 s each on 8 vCPUs (AMD EPYC, Intel Xeon).", "relaxation of the likeliest forms by B3LYP-D4 in C-PCM water, in PySCF, 3 runs (14 to 28 atoms): 387 to 1,563 s each on 8 vCPUs (AMD EPYC).", "a search by a learned potential (OrbMol-v2, with a cheap continuum), with single points and forces by B3LYP-D4 in C-PCM water in PySCF (20 atoms): 181 s on 8 vCPUs (AMD EPYC).", "relaxation of the likeliest forms by B3LYP-D4 in C-PCM water, in PySCF, 4 runs (3 to 17 atoms): 17 to 364 s each on 4 vCPUs (AMD EPYC, Intel Xeon).", "vibrations by B3LYP-D4 in C-PCM water, in PySCF, 2 runs (3 to 11 atoms): 5 to 230 s each on 4 vCPUs (AMD EPYC, Intel Xeon).", "def2-TZVPD single points in PySCF, in four functionals in SMD water, and in ωB97M-V also in C-PCM and a vacuum, 11 runs (3 to 25 atoms): 11 to 1,249 s each on 4 vCPUs (AMD EPYC, Intel Xeon).", "vibrations by B3LYP-D4 in C-PCM water, in PySCF, 6 runs (14 to 28 atoms): 143 to 1,517 s each on 16 vCPUs (AMD EPYC, Intel Xeon).", "a search for forms with more bound waters by a learned potential (OrbMol-v2, with a cheap continuum), with single points by B3LYP-D4 in C-PCM water in PySCF, 2 runs (17 to 31 atoms): 41 to 100 s each on 8 vCPUs (AMD EPYC).", "a search of outer waters by a learned potential (OrbMol-v2, with a cheap continuum), 9 runs (50 to 64 atoms): 566 to 1,416 s each on 32 vCPUs (AMD EPYC, Intel Xeon).", "relaxation with outer waters by B3LYP-D4 in C-PCM water, in PySCF, 13 runs (50 to 61 atoms): 409 to 1,754 s each on 16 vCPUs (AMD EPYC, Intel Xeon).", "a search of outer waters by a learned potential (OrbMol-v2, with a cheap continuum), with a closed-shell stand-in for the centre, 6 runs (50 to 64 atoms): 758 to 1,982 s each on 32 vCPUs (AMD EPYC, Intel Xeon).", "def2-TZVPD single points in PySCF, in three functionals in SMD water, 7 runs (50 to 53 atoms): 855 to 1,145 s each on 16 vCPUs (AMD EPYC, Intel Xeon).", "vibrations with outer waters by B3LYP-D4 in C-PCM water, in PySCF, 14 runs (50 to 64 atoms): 1,233 to 3,310 s each on 32 vCPUs (AMD EPYC, Intel Xeon).", "a search by a learned potential (OrbMol-v2, with a cheap continuum), with single points by B3LYP-D4 in C-PCM water in PySCF (31 atoms): 637 s on 16 vCPUs (AMD EPYC).", "a search by a learned potential (OrbMol-v2, with a cheap continuum), with single points and forces by B3LYP-D4 in C-PCM water in PySCF, 2 runs (31 to 34 atoms): 873 to 932 s each on 16 vCPUs (AMD EPYC).", "relaxation of the likeliest forms by B3LYP-D4 in C-PCM water, in PySCF (31 atoms): 960 s on 16 vCPUs (AMD EPYC).", "def2-TZVPD single points in PySCF, in four functionals in SMD water, and in ωB97M-V also in C-PCM and a vacuum, 3 runs (28 atoms): 721 to 757 s each on 8 vCPUs (AMD EPYC).", "def2-TZVPD single points in PySCF, in three functionals in SMD water, 2 runs (61 to 64 atoms): 1,081 to 1,082 s each on 32 vCPUs (AMD EPYC, Intel Xeon).", "relaxation with outer waters by B3LYP-D4 in C-PCM water, in PySCF, 2 runs (64 atoms): 961 to 1,358 s each on 32 vCPUs (AMD EPYC)."]}